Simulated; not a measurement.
{"formula": "C15H12Br2O3", "space_group": "P-1", "property": "effective masses", "method": {"name": "r²SCAN+rVV10 without spin–orbit coupling or phonons, as the bare bands' conductivity masses, averaged over each edge's carriers at 300 K", "program": "The DFT code and BoltzTraP2 26.3.1"}, "notes": ["A carrier's mass is the harmonic mean over directions.", "The distance to the next band is the least at one k-point, among the states within 0.1 eV of the edge.", "A density-of-states mass gives the effective density of states at 300 K, and can lie under the conductivity mass where a band isn't parabolic.", "Values are capped at 50 mₑ. A heavier mass is only rough, and the interpolation's noise can make it far too light.", "Coordinates of k are in the reciprocal axes of the conventional cell.", "The remaining notes are on the crystal's structure and ground state.", "In a crystal of molecules, the gap in r²SCAN+rVV10 was typically 35 to 45% narrower than by G₀W₀ in our tests."], "values": {"electron_mass_mₑ": 46, "electron_masses_by_direction_mₑ": {"along [1−10]": 20, "at 5° from the normal to the ab plane": "over 50", "at 21° from a": "over 50"}, "electron_density_of_states_mass_mₑ": 15, "effective_density_of_conduction_states_at_300_K_per_cm3": 1.4e+21, "conduction_bottom_at": "zone-boundary point k = (0.5, 0, 0)", "distance_to_the_next_conduction_band_eV": 0.07, "hole_mass_mₑ": 8.0, "hole_masses_by_direction_mₑ": {"at 11° from the normal to the bc plane": 3.9, "at 9° from b": 14, "at 2° from the normal to the ab plane": 23}, "hole_density_of_states_mass_mₑ": 6.9, "effective_density_of_valence_states_at_300_K_per_cm3": 4.5e+20, "valence_top_at": "zone-boundary point k = (0.5, 0, 0)", "distance_to_the_next_valence_band_eV": 0.07}, "structure": {"cell": {"a": 7.003, "b": 9.941, "c": 10.578, "alpha": 84.81, "beta": 82.04, "gamma": 70.24}, "sites": [["C", "2i", 0.0706, 0.3641, 0.3375], ["C", "2i", 0.0834, 0.2365, 0.4044], ["C", "2i", 0.182, 0.1285, 0.7892], ["C", "2i", 0.1823, 0.4493, 0.3656], ["C", "2i", 0.1915, 0.0983, 0.9191], ["C", "2i", 0.2065, 0.1901, 0.5041], ["C", "2i", 0.2163, 0.0271, 0.1792], ["C", "2i", 0.2335, 0.0454, 0.5646], ["C", "2i", 0.2588, 0.0198, 0.7021], ["C", "2i", 0.2842, 0.958, 0.965], ["C", "2i", 0.2984, 0.6477, 0.311], ["C", "2i", 0.3006, 0.4041, 0.4672], ["C", "2i", 0.3113, 0.2768, 0.536], ["C", "2i", 0.3497, 0.8787, 0.7479], ["C", "2i", 0.3644, 0.8495, 0.8765], ["H", "2i", -0.0048, 0.1721, 0.3831], ["H", "2i", 0.0518, 0.0737, 0.1757], ["H", "2i", 0.1085, 0.238, 0.7565], ["H", "2i", 0.1279, 0.1842, 0.9846], ["H", "2i", 0.2478, 0.9743, 0.2724], ["H", "2i", 0.2573, 0.696, 0.4041], ["H", "2i", 0.2861, 0.111, 0.161], ["H", "2i", 0.2763, 0.7305, 0.2348], ["H", "2i", 0.3825, 0.47, 0.4933], ["H", "2i", 0.4091, 0.7938, 0.6811], ["H", "2i", 0.4083, 0.2421, 0.6122], ["H", "2i", 0.4577, 0.5777, 0.3008], ["O", "2i", 0.1671, 0.5694, 0.2932], ["O", "2i", 0.2347, 0.9477, 0.5005], ["O", "2i", 0.3041, 0.9187, 0.0881], ["Br", "2i", 0.1006, 0.5731, 0.7951], ["Br", "2i", 0.5013, 0.6608, 0.9373]], "relaxed_in": "r²SCAN+rVV10", "starting_structure": "a measured one from the Crystallography Open Database"}, "ground_state": {"method": "r²SCAN+rVV10", "program": "dft", "energy_above_hull_meV_per_atom": 256, "magnetic_order": "none"}, "notes_on_the_results": {"notes": ["Electrons, whose edge lies at the zone-boundary point k = (0.5, 0, 0): 19.7 mₑ along [1−10], 89 at 5° from the normal to the ab plane and 320 at 21° from a, with a harmonic mean of 46.1. Their density-of-states mass, with all bands and valleys, is 14.6 mₑ. At the edge's own wavevector, the next band lies 0.17 eV higher. Among the states within 0.1 eV of the edge, that vertical distance falls to about 0.07 eV."], "on_the_method": {"known_error": "We have no test on crystals of molecules or on bands as narrow as its electrons' and holes', whose masses depend strongly on the functional, and whose real carriers often hop as small polarons."}}, "run_times": {"this_property": ["r²SCAN+rVV10 single point with band energies, 5 runs (64 atoms, 18 k-points): from 13 s (bands at 2 k-points) to 2.5 min (bands at 320 k-points) on 16 vCPUs, summing to 4.7 min.", "BoltzTraP2, band interpolation and Boltzmann transport (64 atoms, 6 bands, 257 irreducible k-points): 3 s on 4 vCPUs (AMD EPYC).", "Together these used 75 vCPU-minutes."]}}